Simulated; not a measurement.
{"formula": "Li4TaNb3O12", "space_group": "R3", "property": "point defect", "of": {"defect": "Mg on Li's site", "site": ["Li", "3a", 0, 0, 0.4984]}, "method": {"name": "r²SCAN supercell at one k-point, searched from several starting structures in PBEsol, corrected for its size, and set against HSE06's band edges, with the energies of the states that are stable or nearly so from a larger supercell of 220 atoms", "program": "VASP 6.6.1, with our DFT code for the band edges and the permittivity, and pydefect 0.10.1 for the correction", "known_error": "Twenty donors' levels were 0.15 eV from measured ones on average, but the seven deeper than 0.1 eV were 0.4 off and the worst 1.4; formation energies were 0.5 eV off for Schottky and Frenkel pairs, nearly all in halides, and a like calculation of neutral oxygen vacancies was 0.8 eV off; those tests had no larger supercell."}, "notes": ["The remaining notes are on the crystal's structure and ground state.", "In a wide-gap oxide of Ti, V, Nb, Ta, Mo or W, the gap in r²SCAN is typically 0 to 15% below the measured edge of absorption, by our tests."], "caution": "Some of these results are doubtful; see the notes after them.", "values": {"host_band_gap_eV": 5.03, "stable_charges": [1], "further_charges_may_be_stable": true, "transition_levels": [], "formation_energy_with_fermi_level_at_valence_band_top_eV": {"+1": -3.91}, "formation_energy_with_fermi_level_in_mid_gap_eV": -1.39, "growth_for_these_energies": {"favours_the_defect": "most", "chemical_potentials_from_elements_at_0_K_eV": {"Mg": -2.47, "Li": -1.75}, "in_equilibrium_with": ["solid LiTaO₃ from the Materials Project", "solid LiNbO₂ from the Materials Project", "solid Mg₄Nb₂O₉ from the Materials Project", "solid MgNb₂O₆ from the Materials Project"]}}, "structure": {"cell": {"a": 5.137, "c": 27.725}, "sites": [["Li", "3a", 0, 0, 0], ["Li", "3a", 0, 0, 0.248], ["Li", "3a", 0, 0, 0.4984], ["Li", "3a", 0, 0, 0.7486], ["Ta", "3a", 0, 0, 0.3573], ["Nb", "3a", 0, 0, 0.1076], ["Nb", "3a", 0, 0, 0.6077], ["Nb", "3a", 0, 0, 0.8577], ["O", "9b", 0.0099, 0.3783, 0.4732], ["O", "9b", 0.0105, 0.6318, 0.723], ["O", "9b", 0.0101, 0.6316, 0.2232], ["O", "9b", 0.0108, 0.3799, 0.9732]], "relaxed_in": "r²SCAN", "starting_structure": "an ordered model of a disordered alloy, made by putting other elements into a structure from the Materials Project or the Crystallography Open Database and relaxing it with the learned potential PET-OMat"}, "ground_state": {"method": "r²SCAN", "program": "our DFT code", "energy_above_hull_meV_per_atom": 1, "magnetic_order": "none"}, "notes_on_the_results": {"notes": ["Charges from +1 to −1 were calculated, in a supercell of 80 atoms whose images lie 10.3 Å apart. There, at one mean-value k-point, away from Γ, VASP relaxed 30 defect structures with PBEsol, and then, with r²SCAN, the best at each charge that the defect held. A relaxation stops, often at its first step in the second functional, once it is predicted to gain under 4 meV more in the first or 8 meV in the second, and that gain is counted. One that runs out of steps may have up to 50 meV left. The size correction (after Kumagai and Oba) uses a static permittivity of 26 to 41 by axis. Each of three sites of Li had its own search through the charges. The numbers here are for the site Li3, on which the defect costs least in r²SCAN, to within 0.05 eV, at a charge of 0. Of the four sites that Li has, only three were calculated.", "Aligned by the mean electrostatic potential, HSE06's valence-band top lies 0.72 eV below r²SCAN's, and its conduction-band bottom 0.37 eV above r²SCAN's, whose gap is 3.94 eV with the supercell's settings. These values leave out spin–orbit coupling, which narrows the ground state's gap by 0.05 eV. Unless it is said below, a deep level stays put while those edges move, so its depth changes by that edge's shift.", "With r²SCAN, VASP also relaxed the states that are stable or nearly so in a larger supercell, of 220 atoms whose images lie 13.6 Å apart, and corrected them likewise. That changed their energies by 0.00 eV at +1 and 0.00 eV at 0 with the electron trapped. The results include those changes, while the structures, the relaxation that follows a capture and any other state's energy are the first cell's. Counting from the valence-band top, the first cell alone gave (+1/0) at 4.45 eV. Not all of that is settled.", "It isn't known whether the defect can turn negative.", "At a charge of +1, it has 6 O at 2.02 to 2.14 Å, where Li had 6 O at 2.04 to 2.26 Å. At a charge of 0 the defect has the localised electron. 50% of its orbital is on one Nb, with 25% in all on two more Nb nearby. The first Nb's 6 bonds to O, of 1.88 to 2.17 Å, change by between −0.04 and +0.11 Å.", "These energies put the crystal 1 meV per atom above its competing phases of other formulas, which is within the functional's error, so it is taken as level with them, which narrows the chemical potentials' range or fixes them.", "The following capture's numbers are only for information, and aren't settled, since the energy of one of its two charges isn't. At a charge of 0 the defect can capture a hole from the valence-band top, which frees 4.45 eV. The atoms then move, by 1.5 amu^½ Å in mass-weighted distance, and give 0.60 eV to phonons, so the emission peaks at 3.85 eV. Of that relaxation, 0.30 eV is the correction for the cell's size, mostly for the ions' polarisation beyond it. The motion and its forces are only those within the cell. By the forces that set off that motion, the phonons' mean energy is 82 meV, and so the Huang–Rhys factor is 7.4. That makes the band 0.52 eV wide at half its height in the cold, and 0.55 eV at 300 K. The two states' parabolas cross 6.1 eV up, which is the classical barrier to capture without light. Any error in HSE06's gap passes into these energies.", "At a charge of −1 the extra electrons spread widely from each of the search's usual starting structures that settled in PBEsol, whose conduction band lies too low. So four distorted starting structures were relaxed again at a k-point where that band lies 0.13 eV higher. None gave a settled structure with those electrons localised in the gap. A DX centre isn't ruled out.", "The levels on the other sites are only for information, and are from r²SCAN's energies in the first supercell, counted from HSE06's valence-band top. On Li1 it costs 0.05 eV more in mid-gap, and has (+1/0) at 4.49 eV. On Li2 it costs 0.07 eV more in mid-gap, and has (+1/0) at 4.47 eV.", "An electron traps itself beside it by 0.58 eV, and in the perfect crystal by 0.44 eV, so the defect hardly binds it, and the energy and levels at a charge of 0 aren't counted.", "These numbers aren't settled, and are only for information. With the Fermi level at the valence-band top, the formation energy came out at 0.54 eV at a charge of 0. A localised carrier's energy is from an orbital of the distorted cell without it, and moves with its band edge from r²SCAN to HSE06. Counted from the valence-band top, the runs put the level (+1/0) at 4.45 eV.", "O₂ is taken as no richer than at 1000 K and 1 bar, and all else is at 0 K. With the Fermi level less than 3.91 eV above the valence-band top its energy is below zero, so it would form until it had pushed the Fermi level back.", "Only the nearest neighbours are listed, so longer bonds may be left out. An element's sites are numbered in the order in which the structure lists them. In such a compound of Nb and Ta, HSE06's gap may be too wide as well as too narrow, and the levels' depths err with it. The edges' error also passes into the formation energies of charged states, and of those with a shallow or localised carrier."]}, "run_times": {"this_property": ["Our DFT code, r²SCAN single point (20 atoms, 49 k-points): 5 s on 4 vCPUs (AMD EPYC 9R45).", "Our DFT code, HSE06 single point with band energies (20 atoms, 32 k-points, bands at 6 k-points): 65 s on 16 vCPUs (AMD EPYC).", "Our DFT code, r²SCAN single point with band energies (20 atoms, 108 k-points, bands at 4 k-points): 17 s on 4 vCPUs (AMD EPYC).", "Our DFT code, r²SCAN DFPT Γ-point phonons, permittivity and Born charges with their ground state (20 atoms, 49 k-points, further k-points of its own for the field's response): 37 s on 16 vCPUs (AMD EPYC).", "pydefect, finite-size charge corrections, 46 runs: 2 to 3 s each on 4 vCPUs, summing to 1.7 min.", "Its runs, timed or not, include those on the perfect crystal, and any on an element, but not those behind its hull of competing phases."]}}